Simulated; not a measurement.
{"material": "amorphous Al₁O₀.₃₃N₀.₇₈ on Si", "family": "amorphous insulators on silicon, germanium and other cubic channels", "design": {"channel": "Si", "host": "Al", "guest": null, "share": 0.3, "nitrogen": 0.7}, "what": "one periodic stack of amorphous Al₁O₀.₃₃N₀.₇₈ and Si(001), with two interfaces", "formula": "Al74N66O28Si88", "method": "A stack is periodic, with two abrupt interfaces on Si(001), and has no native oxide, interlayer, hydrogen or fixed charge. The insulator has just enough extra anions to take the electrons of the faces' cut bonds. The insulator was melted and quenched between the faces by the learned potential PET-MAD, with every mass set to 25 u, under restraints that keep the channel whole, its back bonds free of anions, the anions apart and the film unpolarised. Then r²SCAN relaxed it for up to about eight steps at one k-point, with the channel's inner planes held, and lined up the two sides by the potentials at their atoms. The insulator's edges are medians over 6 cells of the glass alone, which PET-MAD quenched and r²SCAN relaxed. They are from PBE0 with 1/ε∞ of exact exchange, in one snapshot of PET-MAD's zero-point and 300 K vibrations. The channel's edges are HSE06's at r²SCAN's lattice, with the valence edge raised as spin–orbit coupling raises r²SCAN's. The code is our DFT code, but for the channel's lattice and spin–orbit shift and the glass's ε∞, which are VASP's.", "check_against_measurements": {"summary": "This method failed its check, against internal photoemission from one group on 12 channels and photoemission from seven groups on silicon. Between channels, a change in the insulator's conduction edge over the channel's valence edge was 0.68 eV off (root mean square), where 0.5 was allowed and predicting no change gives 0.70. A change of insulator was 0.69 eV off for electrons, against 0.64, and 0.87 for holes, against 0.92. Without silica, both were about twice as far off as predicting no change. Against internal photoemission, the conduction edges of insulators other than silica lay 0.5 eV too low on silicon, on average, and 0.5 eV too high on germanium. Barriers for holes were 0.7 eV too high on average, and Al₂O₃'s and HfO₂'s on silicon 0.9 to 2.3 eV too high. Nine of the alloy channels weren't compared, SiGe among them. The channel's gap, which the barrier for electrons subtracts, is unchecked, as are the density, the permittivity and the bonds.", "properties": {}}, "caveats": ["The potential feels no long-range field, and it sets where the ions near the interface end up, and so the interface's dipole. Melting eight pairs again in r²SCAN moved their mean barriers by up to 0.7 eV, and the standard errors leave that out.", "A stack has a gap if r²SCAN gives it over 0.3 eV at its one k-point. The others are averaged in, and the mean is unsound if they are the majority.", "By our own rule, a cell is partly crystallised if its cations' strongest Bragg peak is over half a perfect crystal's. Glassy ones have 0.15 to 0.4 of it, and some lie between.", "The hybrid's gaps of these glasses can miss those of real films by about 2 eV either way. Silica's is 9.9 eV against a measured 8.9 (Afanas'ev and Stesmans, 2000)."], "why_null": "On silicon, melts by this potential put the conduction edges of Al₂O₃, AlN and ZrO₂ 0.9 to 1.7 eV below those from internal photoemission, so such melts' barriers are left null where the cations are mostly Al or mostly Zr.", "against_photoemission": "This very pair wasn't compared. In the check's AlN on Si, the insulator's conduction edge over the channel's valence edge is 1.70 eV below one group's measured value, and the barrier for holes is 0.53 eV below what follows from that group's gap of the insulator. Nitrogen moves the valence edge, and this design may miss by another amount.", "this_stack": {"electron_barrier_ev": null, "hole_barrier_ev": null, "r2scan_gap_at_one_k_point_ev": 0.304}, "mean_of_all_stacks": {"electron_barrier_ev": null, "hole_barrier_ev": null, "percent_with_a_gap": 60.0}, "partly_crystallised": false, "strongest_bragg_peak_of_the_cations": 0.265, "mean_atom_of_the_channel_faces": {"bonds_to_insulator_anions": 1.812, "bonds_to_insulator_cations": 0.312, "bonds_along_the_face": 0.0, "share_with_under_four_bonds": 0.25}, "largest_force_left_ev_angstrom": 0.113, "quench_ps": 14.1, "structure_from_learned_potential": {"lattice_angstrom": [[10.88, 0.0, 0.0], [0.0, 10.88, 0.0], [0.0, 0.0, 32.669]], "sites_fractional": [["Si", 0.0131, 0.0286, 0.4274], ["Si", 0.2117, 0.2232, 0.4214], ["Si", 0.0259, 0.5291, 0.4176], ["Si", 0.2417, 0.7306, 0.4161], ["Si", 0.5077, 0.0368, 0.4106], ["Si", 0.7186, 0.2183, 0.4161], ["Si", 0.4998, 0.527, 0.4098], ["Si", 0.7127, 0.7277, 0.431], ["Si", 0.1173, 0.373, 0.3757], ["Si", 0.3626, 0.1406, 0.3731], ["Si", 0.1152, 0.8776, 0.3813], ["Si", 0.3665, 0.6303, 0.3667], ["Si", 0.6223, 0.3756, 0.3767], ["Si", 0.8768, 0.1221, 0.3758], ["Si", 0.6288, 0.8788, 0.3793], ["Si", 0.8665, 0.6333, 0.3816], ["Si", 0.9954, 0.2503, 0.333], ["Si", 0.2436, 0.998, 0.3355], ["Si", 0.9946, 0.7521, 0.3365], ["Si", 0.2448, 0.492, 0.3317], ["Si", 0.4989, 0.2548, 0.3329], ["Si", 0.7527, 0.9969, 0.3342], ["Si", 0.5052, 0.7581, 0.3331], ["Si", 0.7521, 0.5031, 0.336], ["Si", 0.125, 0.125, 0.2914], ["Si", 0.375, 0.375, 0.2914], ["Si", 0.125, 0.625, 0.2914], ["Si", 0.375, 0.875, 0.2914], ["Si", 0.625, 0.125, 0.2914], ["Si", 0.875, 0.375, 0.2914], ["Si", 0.625, 0.625, 0.2914], ["Si", 0.875, 0.875, 0.2914], ["Si", 0.0, 0.0, 0.2498], ["Si", 0.25, 0.25, 0.2498], ["Si", 0.0, 0.5, 0.2498], ["Si", 0.25, 0.75, 0.2498], ["Si", 0.5, 0.0, 0.2498], ["Si", 0.75, 0.25, 0.2498], ["Si", 0.5, 0.5, 0.2498], ["Si", 0.75, 0.75, 0.2498], ["Si", 0.125, 0.375, 0.2081], ["Si", 0.375, 0.125, 0.2081], ["Si", 0.125, 0.875, 0.2081], ["Si", 0.375, 0.625, 0.2081], ["Si", 0.625, 0.375, 0.2081], ["Si", 0.875, 0.125, 0.2081], ["Si", 0.625, 0.875, 0.2081], ["Si", 0.875, 0.625, 0.2081], ["Si", 0.0, 0.25, 0.1665], ["Si", 0.25, 0.0, 0.1665], ["Si", 0.0, 0.75, 0.1665], ["Si", 0.25, 0.5, 0.1665], ["Si", 0.5, 0.25, 0.1665], ["Si", 0.75, 0.0, 0.1665], ["Si", 0.5, 0.75, 0.1665], ["Si", 0.75, 0.5, 0.1665], ["Si", 0.125, 0.125, 0.1249], ["Si", 0.375, 0.375, 0.1249], ["Si", 0.125, 0.625, 0.1249], ["Si", 0.375, 0.875, 0.1249], ["Si", 0.625, 0.125, 0.1249], ["Si", 0.875, 0.375, 0.1249], ["Si", 0.625, 0.625, 0.1249], ["Si", 0.875, 0.875, 0.1249], ["Si", 0.0043, 0.9941, 0.085], ["Si", 0.2569, 0.2548, 0.0826], ["Si", 0.9925, 0.5117, 0.0852], ["Si", 0.2534, 0.752, 0.0828], ["Si", 0.4976, 0.9986, 0.0822], ["Si", 0.7422, 0.2617, 0.0837], ["Si", 0.5039, 0.4982, 0.0783], ["Si", 0.7541, 0.7463, 0.0807], ["Si", 0.1279, 0.3947, 0.0485], ["Si", 0.3916, 0.1392, 0.0381], ["Si", 0.1392, 0.8876, 0.0411], ["Si", 0.3749, 0.631, 0.0388], ["Si", 0.6553, 0.3969, 0.0325], ["Si", 0.8791, 0.1316, 0.0514], ["Si", 0.6216, 0.8672, 0.0407], ["Si", 0.8984, 0.6435, 0.0362], ["Si", 0.0054, 0.2585, 0.0133], ["Si", 0.2227, 0.0561, 0.0029], ["Si", 0.0401, 0.7698, 0.9893], ["Si", 0.2148, 0.5354, 0.0004], ["Si", 0.5869, 0.2067, 0.0079], ["Si", 0.7208, 0.0409, 0.017], ["Si", 0.4795, 0.7716, 0.9944], ["Si", 0.8504, 0.4902, 0.9857], ["Al", 0.547, 0.189, 0.4916], ["Al", 0.0046, 0.4443, 0.7623], ["Al", 0.1463, 0.3176, 0.6244], ["N", 0.3291, 0.9693, 0.6951], ["N", 0.3795, 0.2781, 0.8979], ["Al", 0.7623, 0.0942, 0.9247], ["Al", 0.4241, 0.7185, 0.5683], ["Al", 0.2585, 0.5797, 0.6363], ["O", 0.888, 0.0657, 0.5474], ["N", 0.56, 0.7358, 0.7056], ["O", 0.8107, 0.6195, 0.8491], ["N", 0.3148, 0.3961, 0.7248], ["N", 0.2545, 0.1713, 0.7617], ["Al", 0.2576, 0.0045, 0.7473], ["Al", 0.3074, 0.9459, 0.8537], ["O", 0.8207, 0.8763, 0.7294], ["Al", 0.4764, 0.897, 0.7147], ["Al", 0.2852, 0.526, 0.8088], ["Al", 0.6025, 0.8531, 0.9097], ["Al", 0.6982, 0.6239, 0.52], ["Al", 0.0644, 0.0929, 0.6452], ["N", 0.3498, 0.6235, 0.7623], ["O", 0.3573, 0.8729, 0.5632], ["Al", 0.9765, 0.955, 0.7186], ["N", 0.1154, 0.4865, 0.6357], ["O", 0.803, 0.2595, 0.4559], ["Al", 0.9796, 0.1169, 0.8614], ["N", 0.316, 0.5946, 0.5826], ["N", 0.0319, 0.2834, 0.7441], ["N", 0.0317, 0.7, 0.8803], ["Al", 0.0365, 0.5786, 0.9243], ["N", 0.5306, 0.687, 0.5235], ["O", 0.9123, 0.0282, 0.4639], ["Al", 0.3303, 0.7667, 0.7941], ["Al", 0.192, 0.7462, 0.865], ["N", 0.0752, 0.5512, 0.7238], ["Al", 0.2451, 0.985, 0.5827], ["N", 0.4885, 0.2305, 0.6741], ["N", 0.6544, 0.1648, 0.8846], ["Al", 0.4163, 0.6866, 0.8931], ["Al", 0.4598, 0.3934, 0.6908], ["N", 0.8694, 0.368, 0.6754], ["O", 0.7932, 0.3768, 0.5876], ["N", 0.6538, 0.0201, 0.7992], ["Al", 0.6791, 0.4475, 0.7754], ["Al", 0.0485, 0.0372, 0.9509], ["Al", 0.7404, 0.765, 0.6927], ["N", 0.8441, 0.1495, 0.8316], ["N", 0.4108, 0.0915, 0.6031], ["Al", 0.735, 0.069, 0.5672], ["N", 0.1094, 0.4191, 0.9078], ["Al", 0.3722, 0.2941, 0.7687], ["N", 0.6442, 0.9228, 0.5638], ["N", 0.0718, 0.8261, 0.7059], ["O", 0.5158, 0.9296, 0.4971], ["Al", 0.1871, 0.4932, 0.5645], ["N", 0.9234, 0.0733, 0.6804], ["Al", 0.048, 0.3799, 0.8545], ["Al", 0.9667, 0.3136, 0.9255], ["Al", 0.5847, 0.1657, 0.7147], ["N", 0.1136, 0.2163, 0.8409], ["Al", 0.3719, 0.2201, 0.5656], ["N", 0.1636, 0.9613, 0.6298], ["N", 0.7448, 0.7562, 0.4808], ["O", 0.1372, 0.6274, 0.4283], ["Al", 0.932, 0.8489, 0.8983], ["N", 0.9434, 0.1351, 0.9183], ["Al", 0.0198, 0.1586, 0.5566], ["O", 0.9774, 0.7444, 0.7883], ["N", 0.8631, 0.5629, 0.9394], ["Al", 0.3539, 0.4005, 0.4848], ["N", 0.5242, 0.3216, 0.5816], ["Al", 0.8557, 0.3891, 0.4825], ["O", 0.9895, 0.9474, 0.8556], ["Al", 0.5203, 0.6127, 0.745], ["N", 0.5999, 0.4614, 0.7239], ["Al", 0.7929, 0.5079, 0.8921], ["Al", 0.0929, 0.3942, 0.4973], ["N", 0.0071, 0.2198, 0.609], ["N", 0.7584, 0.9272, 0.8975], ["O", 0.4923, 0.9901, 0.9176], ["O", 0.2286, 0.0149, 0.9524], ["O", 0.2317, 0.4764, 0.512], ["Al", 0.4125, 0.4415, 0.5983], ["Al", 0.5515, 0.199, 0.6219], ["N", 0.8497, 0.6321, 0.6945], ["N", 0.2033, 0.8598, 0.8204], ["O", 0.3755, 0.883, 0.9937], ["O", 0.2836, 0.4303, 0.9742], ["Al", 0.8488, 0.2747, 0.6249], ["Al", 0.0467, 0.8917, 0.8047], ["N", 0.6896, 0.1802, 0.5251], ["N", 0.9864, 0.4595, 0.4606], ["N", 0.1929, 0.2035, 0.666], ["Al", 0.7406, 0.181, 0.7899], ["N", 0.6786, 0.1219, 0.9731], ["N", 0.3206, 0.6553, 0.8421], ["Al", 0.4681, 0.4138, 0.8724], ["N", 0.5096, 0.7516, 0.9438], ["Al", 0.4841, 0.0469, 0.7951], ["Al", 0.4012, 0.9212, 0.4607], ["Al", 0.7377, 0.2962, 0.859], ["Al", 0.8612, 0.5125, 0.5632], ["N", 0.2358, 0.2892, 0.469], ["N", 0.9933, 0.8738, 0.9518], ["N", 0.4275, 0.5051, 0.6505], ["N", 0.3622, 0.3747, 0.8202], ["N", 0.4044, 0.1211, 0.5169], ["N", 0.7523, 0.4637, 0.5166], ["N", 0.7538, 0.1721, 0.7355], ["Al", 0.9887, 0.7003, 0.7288], ["N", 0.0598, 0.0118, 0.7657], ["Al", 0.458, 0.6637, 0.4728], ["N", 0.6123, 0.9991, 0.7028], ["Al", 0.667, 0.3414, 0.5488], ["Al", 0.2061, 0.8533, 0.673], ["N", 0.5848, 0.6366, 0.4332], ["N", 0.1706, 0.0926, 0.5459], ["Al", 0.0943, 0.1718, 0.7831], ["O", 0.6123, 0.5924, 0.7919], ["Al", 0.6454, 0.6185, 0.844], ["N", 0.7709, 0.6585, 0.5714], ["Al", 0.728, 0.0332, 0.8502], ["Al", 0.3365, 0.1038, 0.6578], ["O", 0.5277, 0.734, 0.6133], ["O", 0.4995, 0.3443, 0.4964], ["Al", 0.1926, 0.2726, 0.717], ["Al", 0.3601, 0.9134, 0.9411], ["O", 0.677, 0.3206, 0.8077], ["N", 0.8829, 0.3692, 0.8779], ["O", 0.0257, 0.4816, 0.5492], ["Al", 0.2801, 0.4046, 0.9224], ["N", 0.598, 0.1401, 0.4377], ["O", 0.4998, 0.187, 0.7626], ["Al", 0.8989, 0.2273, 0.7106], ["Al", 0.4748, 0.9883, 0.5517], ["Al", 0.7706, 0.481, 0.7048], ["O", 0.3866, 0.5232, 0.9039], ["N", 0.0684, 0.4968, 0.8134], ["Al", 0.2926, 0.2334, 0.8483], ["Al", 0.2501, 0.57, 0.7193], ["Al", 0.7545, 0.0177, 0.6609], ["N", 0.7201, 0.1396, 0.6213], ["N", 0.6328, 0.4658, 0.873], ["O", 0.9726, 0.2639, 0.5122], ["O", 0.4004, 0.5168, 0.4506], ["Al", 0.7175, 0.991, 0.7467], ["O", 0.8344, 0.461, 0.7588], ["N", 0.1528, 0.088, 0.4434], ["N", 0.404, 0.9116, 0.7706], ["N", 0.9239, 0.3502, 0.9792], ["Al", 0.9688, 0.6348, 0.8302], ["Al", 0.9899, 0.5102, 0.6734], ["Al", 0.6872, 0.7833, 0.5983], ["N", 0.3335, 0.7721, 0.4563], ["Al", 0.4859, 0.1389, 0.8922], ["Al", 0.4649, 0.6726, 0.6601], ["O", 0.7462, 0.8549, 0.6458], ["N", 0.2911, 0.6976, 0.6745], ["O", 0.5649, 0.7417, 0.8678], ["N", 0.3045, 0.8337, 0.8963], ["Al", 0.2365, 0.1333, 0.4967], ["N", 0.0945, 0.1454, 0.9925], ["Al", 0.6365, 0.839, 0.5134], ["N", 0.3933, 0.0866, 0.8436], ["N", 0.1184, 0.6359, 0.9722], ["N", 0.2678, 0.3449, 0.5849], ["Al", 0.8479, 0.1398, 0.4978]]}, "structure_after_r2scan": {"lattice_angstrom": [[10.88, 0.0, 0.0], [0.0, 10.88, 0.0], [0.0, 0.0, 32.669]], "sites_fractional": [["Si", 0.0044, 0.0232, 0.4251], ["Si", 0.2068, 0.2193, 0.4218], ["Si", 0.0251, 0.5237, 0.4187], ["Si", 0.2398, 0.7267, 0.4174], ["Si", 0.5017, 0.0284, 0.4122], ["Si", 0.7133, 0.2131, 0.4161], ["Si", 0.4956, 0.5215, 0.4096], ["Si", 0.7109, 0.7184, 0.4318], ["Si", 0.117, 0.3703, 0.3753], ["Si", 0.3597, 0.1361, 0.3734], ["Si", 0.1141, 0.8738, 0.381], ["Si", 0.3634, 0.6284, 0.367], ["Si", 0.6196, 0.3718, 0.3767], ["Si", 0.8707, 0.12, 0.3746], ["Si", 0.6244, 0.8751, 0.3791], ["Si", 0.8655, 0.6286, 0.3813], ["Si", 0.9936, 0.2478, 0.3333], ["Si", 0.2416, 0.9954, 0.3354], ["Si", 0.9944, 0.7493, 0.3364], ["Si", 0.2431, 0.4908, 0.3317], ["Si", 0.4956, 0.2508, 0.3332], ["Si", 0.7486, 0.9928, 0.334], ["Si", 0.5025, 0.7547, 0.3332], ["Si", 0.7496, 0.4999, 0.336], ["Si", 0.125, 0.125, 0.2914], ["Si", 0.375, 0.375, 0.2914], ["Si", 0.125, 0.625, 0.2914], ["Si", 0.375, 0.875, 0.2914], ["Si", 0.625, 0.125, 0.2914], ["Si", 0.875, 0.375, 0.2914], ["Si", 0.625, 0.625, 0.2914], ["Si", 0.875, 0.875, 0.2914], ["Si", 0.0, 0.0, 0.2498], ["Si", 0.25, 0.25, 0.2498], ["Si", 0.0, 0.5, 0.2498], ["Si", 0.25, 0.75, 0.2498], ["Si", 0.5, 0.0, 0.2498], ["Si", 0.75, 0.25, 0.2498], ["Si", 0.5, 0.5, 0.2498], ["Si", 0.75, 0.75, 0.2498], ["Si", 0.125, 0.375, 0.2081], ["Si", 0.375, 0.125, 0.2081], ["Si", 0.125, 0.875, 0.2081], ["Si", 0.375, 0.625, 0.2081], ["Si", 0.625, 0.375, 0.2081], ["Si", 0.875, 0.125, 0.2081], ["Si", 0.625, 0.875, 0.2081], ["Si", 0.875, 0.625, 0.2081], ["Si", 0.0, 0.25, 0.1665], ["Si", 0.25, 0.0, 0.1665], ["Si", 0.0, 0.75, 0.1665], ["Si", 0.25, 0.5, 0.1665], ["Si", 0.5, 0.25, 0.1665], ["Si", 0.75, 0.0, 0.1665], ["Si", 0.5, 0.75, 0.1665], ["Si", 0.75, 0.5, 0.1665], ["Si", 0.125, 0.125, 0.1249], ["Si", 0.375, 0.375, 0.1249], ["Si", 0.125, 0.625, 0.1249], ["Si", 0.375, 0.875, 0.1249], ["Si", 0.625, 0.125, 0.1249], ["Si", 0.875, 0.375, 0.1249], ["Si", 0.625, 0.625, 0.1249], ["Si", 0.875, 0.875, 0.1249], ["Si", 0.0095, 0.9876, 0.0853], ["Si", 0.2609, 0.2498, 0.0829], ["Si", 0.9971, 0.5069, 0.085], ["Si", 0.2571, 0.7469, 0.083], ["Si", 0.5022, 0.9965, 0.0816], ["Si", 0.7443, 0.2555, 0.0831], ["Si", 0.5064, 0.4939, 0.0789], ["Si", 0.7577, 0.7418, 0.0809], ["Si", 0.13, 0.385, 0.0487], ["Si", 0.393, 0.1319, 0.0371], ["Si", 0.1417, 0.8785, 0.0406], ["Si", 0.3756, 0.6208, 0.0391], ["Si", 0.6578, 0.3909, 0.0314], ["Si", 0.8826, 0.122, 0.0513], ["Si", 0.6237, 0.8584, 0.0401], ["Si", 0.8985, 0.6346, 0.0353], ["Si", 0.0098, 0.2486, 0.013], ["Si", 0.2252, 0.0447, 0.0022], ["Si", 0.0428, 0.7547, 0.9898], ["Si", 0.2186, 0.5214, 0.0006], ["Si", 0.5789, 0.2096, 0.0039], ["Si", 0.7325, 0.0238, 0.0159], ["Si", 0.4791, 0.7588, 0.9948], ["Si", 0.8505, 0.4766, 0.9859], ["Al", 0.5433, 0.1761, 0.4921], ["Al", 0.011, 0.4223, 0.7622], ["Al", 0.1501, 0.2953, 0.6232], ["N", 0.3303, 0.9427, 0.6948], ["N", 0.3837, 0.2593, 0.8983], ["Al", 0.7641, 0.078, 0.9258], ["Al", 0.4246, 0.6998, 0.5687], ["Al", 0.2633, 0.5567, 0.6373], ["O", 0.8837, 0.0484, 0.5455], ["N", 0.5644, 0.7169, 0.7056], ["O", 0.8151, 0.6005, 0.8491], ["N", 0.3214, 0.3751, 0.7245], ["N", 0.2606, 0.1496, 0.761], ["Al", 0.2634, 0.9832, 0.747], ["Al", 0.3105, 0.9273, 0.8533], ["O", 0.8237, 0.8555, 0.7297], ["Al", 0.4811, 0.8776, 0.7146], ["Al", 0.2908, 0.5057, 0.8091], ["Al", 0.6045, 0.8349, 0.9102], ["Al", 0.6981, 0.6071, 0.5209], ["Al", 0.063, 0.0742, 0.6445], ["N", 0.3553, 0.6033, 0.7626], ["O", 0.3547, 0.8536, 0.5616], ["Al", 0.9787, 0.9332, 0.7184], ["N", 0.12, 0.4635, 0.6352], ["O", 0.7995, 0.2496, 0.4558], ["Al", 0.9826, 0.0966, 0.8615], ["N", 0.3182, 0.5753, 0.5835], ["N", 0.0393, 0.2621, 0.7435], ["N", 0.0357, 0.6805, 0.8804], ["Al", 0.0396, 0.5601, 0.9247], ["N", 0.5311, 0.6711, 0.5239], ["O", 0.9043, 0.0171, 0.4617], ["Al", 0.3355, 0.7463, 0.7944], ["Al", 0.1962, 0.7263, 0.865], ["N", 0.0807, 0.5295, 0.7236], ["Al", 0.2305, 0.9551, 0.5767], ["N", 0.5183, 0.2275, 0.6752], ["N", 0.6577, 0.1471, 0.8856], ["Al", 0.4197, 0.6679, 0.8935], ["Al", 0.4717, 0.3787, 0.6914], ["N", 0.8745, 0.3467, 0.6757], ["O", 0.7962, 0.3595, 0.5882], ["N", 0.6581, 0.9999, 0.7999], ["Al", 0.6853, 0.4302, 0.7763], ["Al", 0.0495, 0.021, 0.9513], ["Al", 0.7449, 0.7436, 0.6929], ["N", 0.8458, 0.1317, 0.833], ["N", 0.419, 0.0733, 0.6029], ["Al", 0.7336, 0.0512, 0.5671], ["N", 0.1134, 0.3996, 0.9082], ["Al", 0.3778, 0.2732, 0.7683], ["N", 0.6438, 0.9047, 0.5649], ["N", 0.0709, 0.804, 0.7039], ["O", 0.5201, 0.9158, 0.4979], ["Al", 0.1883, 0.4756, 0.5655], ["N", 0.9265, 0.0513, 0.6799], ["Al", 0.0528, 0.3596, 0.8547], ["Al", 0.9707, 0.2958, 0.9258], ["Al", 0.5936, 0.1483, 0.7153], ["N", 0.1175, 0.1948, 0.8409], ["Al", 0.3819, 0.2043, 0.5661], ["N", 0.176, 0.9468, 0.6291], ["N", 0.7443, 0.7398, 0.4817], ["O", 0.1347, 0.6232, 0.4284], ["Al", 0.935, 0.8292, 0.8984], ["N", 0.9442, 0.1183, 0.9187], ["Al", 0.015, 0.14, 0.5549], ["O", 0.9832, 0.7234, 0.7881], ["N", 0.8659, 0.5469, 0.9392], ["Al", 0.3511, 0.3914, 0.4852], ["N", 0.5273, 0.3039, 0.582], ["Al", 0.8589, 0.3737, 0.4835], ["O", 0.9931, 0.9275, 0.8555], ["Al", 0.5269, 0.5953, 0.7458], ["N", 0.607, 0.4479, 0.7251], ["Al", 0.7968, 0.489, 0.8921], ["Al", 0.0934, 0.385, 0.498], ["N", 0.0086, 0.1988, 0.6078], ["N", 0.7606, 0.9095, 0.8987], ["O", 0.4955, 0.9727, 0.918], ["O", 0.2302, 0.0017, 0.9517], ["O", 0.231, 0.4683, 0.5125], ["Al", 0.4161, 0.4236, 0.5984], ["Al", 0.556, 0.1823, 0.6237], ["N", 0.8547, 0.6107, 0.6946], ["N", 0.2085, 0.8392, 0.8201], ["O", 0.3762, 0.8703, 0.9935], ["O", 0.2884, 0.4164, 0.9745], ["Al", 0.8508, 0.255, 0.6251], ["Al", 0.052, 0.8709, 0.8045], ["N", 0.6864, 0.1642, 0.5252], ["N", 0.9866, 0.4489, 0.4608], ["N", 0.1945, 0.1794, 0.6647], ["Al", 0.7448, 0.1605, 0.7903], ["N", 0.6775, 0.1143, 0.9759], ["N", 0.3255, 0.6357, 0.8423], ["Al", 0.4724, 0.3946, 0.8723], ["N", 0.51, 0.7357, 0.9444], ["Al", 0.4887, 0.0276, 0.7951], ["Al", 0.3976, 0.9172, 0.4646], ["Al", 0.7443, 0.2756, 0.8591], ["Al", 0.8612, 0.4957, 0.5638], ["N", 0.2328, 0.2792, 0.47], ["N", 0.9956, 0.8574, 0.9518], ["N", 0.4314, 0.4871, 0.6507], ["N", 0.3676, 0.3541, 0.8203], ["N", 0.4002, 0.1033, 0.5169], ["N", 0.753, 0.4472, 0.5175], ["N", 0.7621, 0.1478, 0.7365], ["Al", 0.9924, 0.6776, 0.7283], ["N", 0.0657, 0.9901, 0.765], ["Al", 0.4561, 0.656, 0.4733], ["N", 0.6158, 0.9809, 0.703], ["Al", 0.6703, 0.3242, 0.5501], ["Al", 0.2085, 0.8272, 0.6736], ["N", 0.5803, 0.6326, 0.4319], ["N", 0.1582, 0.0632, 0.5419], ["Al", 0.101, 0.1505, 0.7823], ["O", 0.6171, 0.575, 0.7928], ["Al", 0.6494, 0.6003, 0.8447], ["N", 0.7707, 0.6407, 0.572], ["Al", 0.7304, 0.0144, 0.8511], ["Al", 0.3127, 0.054, 0.6507], ["O", 0.5273, 0.7177, 0.6136], ["O", 0.4932, 0.3296, 0.4967], ["Al", 0.2012, 0.2496, 0.7159], ["Al", 0.3616, 0.8975, 0.9408], ["O", 0.6828, 0.3011, 0.8078], ["N", 0.8877, 0.3512, 0.8782], ["O", 0.0262, 0.4641, 0.5494], ["Al", 0.2846, 0.3865, 0.923], ["N", 0.5947, 0.1327, 0.4377], ["O", 0.5056, 0.1666, 0.763], ["Al", 0.9046, 0.2058, 0.7108], ["Al", 0.4749, 0.9715, 0.5534], ["Al", 0.7758, 0.4606, 0.7054], ["O", 0.3914, 0.504, 0.9041], ["N", 0.0739, 0.4759, 0.8135], ["Al", 0.2966, 0.2145, 0.8485], ["Al", 0.2559, 0.5471, 0.7199], ["Al", 0.7561, 0.9977, 0.6608], ["N", 0.725, 0.1201, 0.6209], ["N", 0.6374, 0.4467, 0.8731], ["O", 0.9676, 0.2503, 0.5115], ["O", 0.3994, 0.5076, 0.4506], ["Al", 0.7212, 0.9707, 0.747], ["O", 0.8407, 0.44, 0.7591], ["N", 0.1403, 0.0874, 0.441], ["N", 0.4092, 0.8916, 0.7706], ["N", 0.926, 0.3371, 0.9792], ["Al", 0.9733, 0.6141, 0.8301], ["Al", 0.9961, 0.4865, 0.6736], ["Al", 0.6876, 0.7657, 0.5988], ["N", 0.3324, 0.7665, 0.4575], ["Al", 0.4894, 0.1198, 0.8922], ["Al", 0.4676, 0.6539, 0.6605], ["O", 0.7491, 0.8345, 0.6462], ["N", 0.2937, 0.675, 0.6751], ["O", 0.569, 0.723, 0.8685], ["N", 0.3075, 0.8165, 0.8961], ["Al", 0.2321, 0.1198, 0.4959], ["N", 0.0964, 0.1334, 0.992], ["Al", 0.6372, 0.8229, 0.5146], ["N", 0.3974, 0.0677, 0.8436], ["N", 0.1215, 0.6209, 0.9725], ["N", 0.2709, 0.3244, 0.5834], ["Al", 0.8416, 0.1259, 0.4969]]}, "definitions": "The barrier for holes is the channel's valence edge less the insulator's, and that for electrons is the insulator's conduction edge less the channel's. By our own rule, the glass's valence edge passes over one filled level for every 20 anions, which in oxides usually puts it 0.2 to 0.7 eV under the highest, and with nitrogen can put it further. Its conduction edge passes over up to as many empty levels that are spread over fewer than ten atoms.", "run_times": ["r²SCAN and HSE06 on the channel's crystal in our DFT code (8 atoms): 26 s on 16 vCPUs (Intel Xeon).", "melt, quench and vibrations of the glass with PET-MAD, 6 runs (135 atoms): 2,981 to 3,969 s each on 4 vCPUs (AMD EPYC).", "r²SCAN relaxation of the glass in our DFT code, 6 runs (135 atoms): 101 to 313 s each on 16 vCPUs (AMD EPYC, Intel Xeon).", "levels of the glass in our DFT code, once with HSE06 and twice with dielectric-dependent PBE0, 6 runs (135 atoms): 125 to 267 s each on 16 vCPUs (AMD EPYC).", "melt and quench of the insulator on the channel with PET-MAD, 10 runs (256 atoms): 643 to 3,160 s each on 16 vCPUs (AMD EPYC, Intel Xeon).", "r²SCAN relaxation of the stack in our DFT code, 10 runs (256 atoms): 83 to 354 s each on 16 vCPUs (AMD EPYC, Intel Xeon)."]}